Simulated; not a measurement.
{"formula": "YbS2Cl2", "space_group": "P-1", "property": "band gap", "method": {"name": "HSE06, without phonons or spin–orbit coupling", "program": "dft", "known_error": "In our tests HSE06 left no gap in two magnets that are measured to have one of about 1 eV or more."}, "notes": ["The calculation keeps the crystal's symmetry, so it could miss a gap that needs orbitals or charges to order, or atoms to pair.", "The remaining notes are on the crystal's structure and ground state.", "r²SCAN binds trivalent Yb too weakly, by about 0.6 eV for each Yb atom beyond its usual error, and divalent YbCl₂ by 0.4, in our tests against measurement. It also puts Yb's filled 4f levels too high, which narrows the gap of a compound of divalent Yb or closes it.", "r²SCAN+rVV10 can give a metal moments that are too large, or that the real one lacks, and can choose the wrong order."], "caution": "The crystal's structure or ground state is in some doubt; see the notes after the results.", "values": {"band_gap_eV": 0.0, "sizes_of_the_largest_moments_within_atomic_spheres_μB": {"Yb": 0.31}}, "structure": {"cell": {"a": 4.308, "b": 6.748, "c": 8.44, "alpha": 88.92, "beta": 83.95, "gamma": 90.03}, "sites": [["Yb", "2i", 0.2264, 0.2495, 0.1027], ["S", "2i", 0.1936, 0.7934, 0.4396], ["S", "2i", 0.208, 0.1967, 0.4369], ["Cl", "2i", 0.281, -0.0017, 0.8483], ["Cl", "2i", 0.2826, 0.5025, 0.8406]], "relaxed_in": "r²SCAN+rVV10", "starting_structure": "a calculated one from the Alexandria database"}, "ground_state": {"method": "r²SCAN+rVV10", "program": "dft", "energy_above_hull_meV_per_atom": 90, "band_gap_eV": 0.0, "band_gap_with_spin_orbit_eV": 0.0, "magnetic_order": "ferromagnetic", "kind_of_order_is_decided_in_this_method": false}, "notes_on_the_results": {"notes": ["It isn't counted as a half-metal in HSE06: the minority spin has a gap of 0.06 eV, but the Fermi level lies at or beyond its upper edge.", "The remaining notes are on the crystal's structure and ground state.", "The crystal's relaxation moved far from the starting structure.", "The magnetic order is undecided, since the lowest states are too close to rank with confidence.", "With an open 4f shell on Yb, the crystal may really have a gap: in our tests r²SCAN left none in NaYbS₂, to which HSE06 gave 2.2 eV.", "Spin–orbit coupling takes the ground state's largest spin moment from 0.32 to 0.22 μB."]}, "run_times": {"this_property": ["HSE06 single point with band energies, 2 runs (10 atoms, 64 k-points, spin-polarised): 8.1 min (bands at 2 k-points) and 15 min (bands at 5 k-points) on 16 vCPUs."]}}